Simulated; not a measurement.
{"formula": "Ti3WN4", "space_group": "Pm-3m", "property": "Bader charges", "method": {"name": "r²SCAN, with Bader's analysis of the density", "program": "our DFT code", "known_error": "In our tests on over 100 crystals, our DFT code's and VASP's mean charges of an element differed by 0.01 e in the median, and by about 0.3 e at most, in perchlorates, where our DFT code's match a calculation with all the electrons."}, "notes": ["A Bader charge is not an oxidation state: in a salt it's usually smaller, and in an alloy it also counts how the atoms share the space.", "Our own script averages the atoms' charges, and gives any maximum of the density on a bond between two like atoms of a non-metal or metalloid to those atoms.", "Electrons between the atoms, as in an electride, count as an atom's unless the density has a maximum there.", "The values leave out spin–orbit coupling."], "values": {"mean_charges_e": {"Ti": 1.8, "W": 1.86, "N": -1.81}, "mean_basin_volumes_Å3": {"Ti": 7.7, "W": 11.1, "N": 10.7}}, "structure": {"cell": {"a": 4.253}, "sites": [["Ti", "3c", 0, 0.5, 0.5], ["W", "1a", 0, 0, 0], ["N", "1b", 0.5, 0.5, 0.5], ["N", "3d", 0.5, 0, 0]], "relaxed_in": "r²SCAN", "starting_structure": "an ordered model of a disordered alloy, made by putting other elements into a structure from the Materials Project or the Crystallography Open Database and relaxing it with the learned potential PET-OMat"}, "ground_state": {"method": "r²SCAN", "program": "our DFT code", "energy_above_hull_meV_per_atom": 138, "magnetic_order": "none"}, "run_times": {"this_property": ["Our DFT code, r²SCAN single point with Bader charges (8 atoms, 1,024 k-points): 8 s on 4 vCPUs (AMD EPYC)."]}}